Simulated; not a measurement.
{"formula": "Ba3SnP3", "space_group": "P2_1/c", "property": "Bader charges", "method": {"name": "r²SCAN+rVV10, with Bader's analysis of the density", "program": "our DFT code", "known_error": "In our tests on over 100 crystals, our DFT code's and VASP's mean charges of an element differed by 0.01 e in the median, and by about 0.3 e at most, in perchlorates, where our DFT code's match a calculation with all the electrons."}, "notes": ["Sites are numbered by element in the order of the structure's list, and are given only where an element's atoms differ by 0.05 e or more.", "A Bader charge is not an oxidation state: in a salt it's usually smaller, and in an alloy it also counts how the atoms share the space.", "Our own script averages the atoms' charges, and gives any maximum of the density on a bond between two like atoms of a non-metal or metalloid to those atoms.", "The values leave out spin–orbit coupling."], "caution": "The crystal's structure or ground state is in some doubt; see the notes after the results.", "values": {"mean_charges_e": {"Ba": 1.34, "Sn": 0.58, "P": -1.54}, "charges_of_unlike_sites_e": {"P1": -1.56, "P2": -1.54, "P3": -1.5}, "mean_basin_volumes_Å3": {"Ba": 28.7, "Sn": 23.7, "P": 36.8}}, "structure": {"cell": {"a": 8.819, "b": 12.697, "c": 8.625, "beta": 114.23}, "sites": [["Ba", "4e", 0.0001, 0.1648, 0.0088], ["Ba", "4e", 0.2321, 0.5696, 0.2016], ["Ba", "4e", 0.4396, 0.2053, 0.821], ["Sn", "4e", 0.3354, 0.5062, 0.8616], ["P", "4e", 0.1664, 0.1322, 0.433], ["P", "4e", 0.2574, 0.6972, 0.8749], ["P", "4e", 0.3407, 0.0314, 0.0806]], "relaxed_in": "r²SCAN+rVV10", "starting_structure": "a calculated one from the Materials Project"}, "ground_state": {"method": "r²SCAN+rVV10", "program": "our DFT code", "energy_above_hull_meV_per_atom": 0, "magnetic_order": "none"}, "notes_on_the_results": {"notes": ["The remaining notes are on the crystal's structure and ground state.", "At its size, the gap in r²SCAN+rVV10 is typically 20 to 40% too narrow, by our tests, and can be under half the real one."]}, "run_times": {"this_property": ["Our DFT code, r²SCAN+rVV10 single point with Bader charges (28 atoms, 48 k-points): 30 s on 16 vCPUs (AMD EPYC)."]}}